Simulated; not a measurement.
{"formula": "CH4LiO3P", "space_group": "P2_1/c", "property": "refractive index and optical absorption", "method": {"name": "r²SCAN+rVV10 by independent particles, moved to HSE06's gap, without excitons, local fields, phonons or spin–orbit coupling", "program": "dft", "known_error": "In our tests on 54 crystals with direct gaps over 1.2 eV, it missed the refractive index measured below the gap by 3% on average, while Abbe numbers were about a quarter too high, and absorption near the edge was often only half the measured."}, "notes": ["Local fields would lower the index and the absorption most for light polarised perpendicular to its layers. In our tests on four layered semiconductors, that index less the one within the layers was 0.2 to 0.6 too high, so a large birefringence may be half the real one, and a small one many times too small or of the wrong sign.", "The onsets share the error of HSE06's gap. In our tests on 19 crystals other than halides to which it gave over 6 eV, HSE06 missed the measured gap, mostly an edge of absorption, by 0.65 eV on average, and was usually too narrow.", "The remaining notes are on the crystal's structure and ground state.", "The gap in r²SCAN+rVV10 is typically 20 to 30% too narrow, by our tests."], "values": {"refractive_index_at_long_wavelengths": 1.52, "electronic_permittivity": 2.32, "refractive_index_at_589_nm": 1.53, "refractive_index_at_589_nm_by_polarisation": {"at 31° from c": 1.52, "at 38° from a": 1.53, "along b": 1.55}, "birefringence_at_long_wavelengths": 0.034, "birefringence_at_589_nm": 0.034, "abbe_number": 77, "onset_of_direct_absorption_at_1_per_μm_eV": 7.82, "onset_above_band_gap_eV": 0.23, "onset_of_direct_absorption_at_10_per_μm_eV": 9.16, "direct_absorption_at_589_nm_per_μm": 0, "efficiency_of_an_ideal_solar_cell_0.5_μm_thick_by_direct_absorption_percent": 0.0}, "structure": {"cell": {"a": 9.185, "b": 4.577, "c": 9.256, "beta": 96.82}, "sites": [["Li", "4e", 0.0062, 0.0949, 0.1405], ["H", "4e", 0.2244, 0.6734, 0.538], ["H", "4e", 0.3368, 0.1298, 0.7691], ["H", "4e", 0.4085, 0.0107, 0.2973], ["H", "4e", 0.4489, 0.221, 0.9339], ["C", "4e", 0.3648, 0.1995, 0.35], ["P", "4e", 0.2044, 0.0953, 0.429], ["O", "4e", 0.0962, 0.5586, 0.8189], ["O", "4e", 0.1415, 0.1329, 0.9945], ["O", "4e", 0.2595, 0.6219, 0.057]], "relaxed_in": "r²SCAN+rVV10", "starting_structure": "a measured one from the Crystallography Open Database"}, "ground_state": {"method": "r²SCAN+rVV10", "program": "dft", "energy_above_hull_meV_per_atom": 27, "magnetic_order": "none"}, "notes_on_the_results": {"notes": ["Every transition is moved up by 1.16 eV, which makes the least direct gap 7.77 eV, as in HSE06. The band gap in HSE06 is 7.59 eV, and without phonons nothing is absorbed between the two.", "The transition across r²SCAN+rVV10's least direct gap, at Γ, is allowed: its Kane energy 2|p|²/m is 1.96 eV, as a mean over polarisations. That is summed over the 2 transitions within about 0.03 eV of the lowest.", "Some polarisation reaches 1 per μm at 7.78 eV, and at 8.55 eV all of them do, a spread of 0.77 eV. The first polarisation lies at 30° from a and the last at 34° from c, 88° apart.", "Up to 15 eV, the mean ε₂, smoothed, has peaks of 2.8 at 10.9 eV and 3.5 at 13.8 eV."]}, "run_times": {"this_property": ["HSE06 single point with band energies (40 atoms, 12 k-points, bands at 5 k-points): 23 s on 16 vCPUs (AMD EPYC).", "r²SCAN+rVV10 single point with independent-particle optics, 2 runs (40 atoms, 48 k-points): 16 s (1 k-point for the optics, 74 empty bands) and 3.2 min (107 empty bands) on 16 vCPUs (AMD EPYC).", "Together these used 62 vCPU-minutes."]}}